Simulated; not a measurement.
{"material": "amorphous Ga₀.₈Ba₀.₂O₁.₄ on 4H-SiC", "family": "amorphous insulators on GaN and silicon carbide", "design": {"channel": "4H-SiC", "host": "Ga", "guest": "Ba", "share": 0.2, "nitrogen": 0}, "what": "one periodic stack of amorphous Ga₀.₈Ba₀.₂O₁.₄ and 4H-SiC(0001), with two interfaces", "formula": "Ba9Ga36C120H24O75Si120", "method": "Quenched from the melt with the learned potential PET-MAD, and partly relaxed in r²SCAN with the channel's inner planes held. The barriers use this stack's line-up, HSE06 edges for the channel, and dielectric-dependent PBE0 edges for the vibrating glass. The channel is two mirrored halves, whose backs are capped with hydrogen and face each other across a gap.", "check_against_measurements": {"summary": "Barriers for holes were compared with 18 photoemission values from three groups, mostly of simple oxides on GaN. A change of insulator within one group's values was 0.63 eV off, against 1.03 eV for predicting no change, but among the metal oxides alone it was hardly better than predicting no change. Barriers for electrons failed the same check (1.6 eV off, no better than no change), and oxynitrides, the interface's own dipole and the other properties are unchecked.", "properties": {"barrier for holes": {"bar": "missed, with an error in a change of 0.63 eV, where 0.5 was allowed and predicting no change gives 1.03", "least_change_taken_as_resolved": "0.65 eV"}}, "failed": {"barrier for electrons": "an error in a change of 1.63 eV, against a bar of 0.50 and 1.60 for predicting no change"}}, "known_limit": "Against 12 measured cases on GaN and SiC, ten of this method's conduction edges were within about 0.8 eV, as often high as low. MgO's was about 3 eV too low, and that of an oxide of Al and Ti 1.5 eV too high. So a change in the barrier for electrons between insulators was no better than predicting none.", "caveats": ["By our own rule, a cell is partly crystallised if its cations' strongest Bragg peak is over half a perfect crystal's. Glassy ones have 0.15 to 0.4 of it, and some lie between.", "The hybrid's gaps of these glasses can miss those of real films by about 2 eV either way. Silica's is 9.9 eV against a measured 8.9 (Afanas'ev and Stesmans, 2000), and MgO's barriers on GaN are 2.3 eV for holes and 0.1 for electrons, against a measured 1.2 and 2.8 (Supardan and colleagues, 2019)."], "quench_ps": 13.8, "partly_crystallised": false, "strongest_bragg_peak_of_the_cations": 0.248, "barriers_ev": {"electrons": -0.317, "holes": 2.463}, "r2scan_gap_at_one_k_point_ev": 2.013, "largest_force_left_ev_angstrom": 0.059, "structure_from_learned_potential": {"lattice_angstrom": [[9.228, 5.328, 0.0], [-9.228, 5.328, 0.0], [0.0, 0.0, 47.356]], "sites_fractional": [["Si", 0.9977, 0.4969, 0.5796], ["Si", 0.17, 0.8325, 0.5775], ["Si", 0.9994, 0.9968, 0.5791], ["Si", 0.1636, 0.3311, 0.5781], ["Si", 0.332, 0.6632, 0.5791], ["Si", 0.3318, 0.1667, 0.5787], ["Si", 0.499, 0.4974, 0.5789], ["Si", 0.6613, 0.8315, 0.5811], ["Si", 0.4992, 0.9974, 0.5784], ["Si", 0.6649, 0.3314, 0.5782], ["Si", 0.8362, 0.6672, 0.5801], ["Si", 0.8319, 0.1653, 0.5787], ["C", 0.1653, 0.6623, 0.5656], ["C", 0.3348, 0.0015, 0.5652], ["C", 0.1643, 0.1646, 0.5655], ["C", 0.3323, 0.4974, 0.5655], ["C", 0.4971, 0.8303, 0.5655], ["C", 0.4993, 0.3321, 0.5652], ["C", 0.6676, 0.6665, 0.5671], ["C", 0.8314, 0.9971, 0.5666], ["C", 0.6659, 0.1653, 0.5653], ["C", 0.8325, 0.4995, 0.5662], ["C", 0.0, 0.8317, 0.5654], ["C", 0.9982, 0.3319, 0.5653], ["Si", 0.1664, 0.6655, 0.5258], ["Si", 0.3338, 0.0006, 0.5255], ["Si", 0.166, 0.1661, 0.5256], ["Si", 0.3332, 0.4997, 0.5257], ["Si", 0.4995, 0.8326, 0.5258], ["Si", 0.4998, 0.3331, 0.5255], ["Si", 0.6671, 0.667, 0.5264], ["Si", 0.8327, 0.9992, 0.5262], ["Si", 0.6665, 0.1664, 0.5255], ["Si", 0.8333, 0.5003, 0.5259], ["Si", 0.9995, 0.8329, 0.5257], ["Si", 0.9996, 0.3332, 0.5255], ["C", 0.1667, 0.5, 0.5123], ["C", 0.3333, 0.8333, 0.5123], ["C", 0.1667, 1.0, 0.5123], ["C", 0.3333, 0.3333, 0.5123], ["C", 0.5, 0.6667, 0.5123], ["C", 0.5, 0.1667, 0.5123], ["C", 0.6667, 0.5, 0.5123], ["C", 0.8333, 0.8333, 0.5123], ["C", 0.6667, 1.0, 0.5123], ["C", 0.8333, 0.3333, 0.5123], ["C", 0.0, 0.6667, 0.5123], ["C", 0.0, 0.1667, 0.5123], ["Si", 0.1667, 0.5, 0.4724], ["Si", 0.3333, 0.8333, 0.4724], ["Si", 0.1667, 1.0, 0.4724], ["Si", 0.3333, 0.3333, 0.4724], ["Si", 0.5, 0.6667, 0.4724], ["Si", 0.5, 0.1667, 0.4724], ["Si", 0.6667, 0.5, 0.4724], ["Si", 0.8333, 0.8333, 0.4724], ["Si", 0.6667, 1.0, 0.4724], ["Si", 0.8333, 0.3333, 0.4724], ["Si", 0.0, 0.6667, 0.4724], ["Si", 0.0, 0.1667, 0.4724], ["C", 0.1667, 0.6667, 0.459], ["C", 0.3333, 0.0, 0.459], ["C", 0.1667, 0.1667, 0.459], ["C", 0.3333, 0.5, 0.459], ["C", 0.5, 0.8333, 0.459], ["C", 0.5, 0.3333, 0.459], ["C", 0.6667, 0.6667, 0.459], ["C", 0.8333, 0.0, 0.459], ["C", 0.6667, 0.1667, 0.459], ["C", 0.8333, 0.5, 0.459], ["C", 0.0, 0.8333, 0.459], ["C", 0.0, 0.3333, 0.459], ["Si", 0.1667, 0.6667, 0.4192], ["Si", 0.3333, 0.0, 0.4192], ["Si", 0.1667, 0.1667, 0.4192], ["Si", 0.3333, 0.5, 0.4192], ["Si", 0.5, 0.8333, 0.4192], ["Si", 0.5, 0.3333, 0.4192], ["Si", 0.6667, 0.6667, 0.4192], ["Si", 0.8333, 0.0, 0.4192], ["Si", 0.6667, 0.1667, 0.4192], ["Si", 0.8333, 0.5, 0.4192], ["Si", 0.0, 0.8333, 0.4192], ["Si", 0.0, 0.3333, 0.4192], ["C", 1.0, 0.5, 0.406], ["C", 0.1667, 0.8333, 0.406], ["C", 0.0, 0.0, 0.406], ["C", 0.1667, 0.3333, 0.406], ["C", 0.3333, 0.6667, 0.406], ["C", 0.3333, 0.1667, 0.406], ["C", 0.5, 0.5, 0.406], ["C", 0.6667, 0.8333, 0.406], ["C", 0.5, 1.0, 0.406], ["C", 0.6667, 0.3333, 0.406], ["C", 0.8333, 0.6667, 0.406], ["C", 0.8333, 0.1667, 0.406], ["Si", 1.0, 0.5, 0.366], ["Si", 0.1667, 0.8333, 0.366], ["Si", 0.0, 0.0, 0.366], ["Si", 0.1667, 0.3333, 0.366], ["Si", 0.3333, 0.6667, 0.366], ["Si", 0.3333, 0.1667, 0.366], ["Si", 0.5, 0.5, 0.366], ["Si", 0.6667, 0.8333, 0.366], ["Si", 0.5, 1.0, 0.366], ["Si", 0.6667, 0.3333, 0.366], ["Si", 0.8333, 0.6667, 0.366], ["Si", 0.8333, 0.1667, 0.366], ["C", 0.1667, 0.6667, 0.3527], ["C", 0.3333, 0.0, 0.3527], ["C", 0.1667, 0.1667, 0.3527], ["C", 0.3333, 0.5, 0.3527], ["C", 0.5, 0.8333, 0.3527], ["C", 0.5, 0.3333, 0.3527], ["C", 0.6667, 0.6667, 0.3527], ["C", 0.8333, 0.0, 0.3527], ["C", 0.6667, 0.1667, 0.3527], ["C", 0.8333, 0.5, 0.3527], ["C", 0.0, 0.8333, 0.3527], ["C", 0.0, 0.3333, 0.3527], ["H", 0.1667, 0.6667, 0.3301], ["H", 0.3333, 0.0, 0.3301], ["H", 0.1667, 0.1667, 0.3301], ["H", 0.3333, 0.5, 0.3301], ["H", 0.5, 0.8333, 0.3301], ["H", 0.5, 0.3333, 0.3301], ["H", 0.6667, 0.6667, 0.3301], ["H", 0.8333, 0.0, 0.3301], ["H", 0.6667, 0.1667, 0.3301], ["H", 0.8333, 0.5, 0.3301], ["H", 0.0, 0.8333, 0.3301], ["H", 0.0, 0.3333, 0.3301], ["Si", 0.0016, 0.4976, 0.0013], ["Si", 0.1624, 0.8293, 0.9995], ["Si", 0.9993, 0.0013, 0.9998], ["Si", 0.1661, 0.3316, 0.9996], ["Si", 0.3304, 0.664, 0.9987], ["Si", 0.3323, 0.1675, 0.0007], ["Si", 0.5004, 0.5011, 0.9991], ["Si", 0.6675, 0.8355, 0.0008], ["Si", 0.4988, 0.0018, 0.9994], ["Si", 0.6654, 0.3332, 0.9996], ["Si", 0.8321, 0.6677, 0.0024], ["Si", 0.8307, 0.1688, 0.0011], ["C", 0.1666, 0.666, 0.0135], ["C", 0.3298, 0.9974, 0.0128], ["C", 0.1652, 0.1663, 0.0132], ["C", 0.3333, 0.4995, 0.0125], ["C", 0.4983, 0.8326, 0.0118], ["C", 0.5003, 0.3356, 0.0132], ["C", 0.6653, 0.6676, 0.0135], ["C", 0.8326, 0.001, 0.0136], ["C", 0.6642, 0.1673, 0.0138], ["C", 0.834, 0.4999, 0.013], ["C", 0.9994, 0.8345, 0.0134], ["C", 0.0005, 0.3327, 0.0137], ["Si", 0.1671, 0.6668, 0.0532], ["Si", 0.3326, 0.9993, 0.0529], ["Si", 0.1664, 0.1667, 0.0531], ["Si", 0.3333, 0.4998, 0.0527], ["Si", 0.4994, 0.8332, 0.0527], ["Si", 0.5, 0.3338, 0.053], ["Si", 0.6661, 0.6667, 0.0535], ["Si", 0.8332, 0.0001, 0.0534], ["Si", 0.6658, 0.1667, 0.0533], ["Si", 0.8333, 0.4995, 0.0533], ["Si", 0.0004, 0.834, 0.0534], ["Si", 0.0004, 0.3334, 0.0534], ["C", 0.1667, 0.5, 0.0663], ["C", 0.3333, 0.8333, 0.0663], ["C", 0.1667, 1.0, 0.0663], ["C", 0.3333, 0.3333, 0.0663], ["C", 0.5, 0.6667, 0.0663], ["C", 0.5, 0.1667, 0.0663], ["C", 0.6667, 0.5, 0.0663], ["C", 0.8333, 0.8333, 0.0663], ["C", 0.6667, 1.0, 0.0663], ["C", 0.8333, 0.3333, 0.0663], ["C", 0.0, 0.6667, 0.0663], ["C", 0.0, 0.1667, 0.0663], ["Si", 0.1667, 0.5, 0.1063], ["Si", 0.3333, 0.8333, 0.1063], ["Si", 0.1667, 1.0, 0.1063], ["Si", 0.3333, 0.3333, 0.1063], ["Si", 0.5, 0.6667, 0.1063], ["Si", 0.5, 0.1667, 0.1063], ["Si", 0.6667, 0.5, 0.1063], ["Si", 0.8333, 0.8333, 0.1063], ["Si", 0.6667, 1.0, 0.1063], ["Si", 0.8333, 0.3333, 0.1063], ["Si", 0.0, 0.6667, 0.1063], ["Si", 0.0, 0.1667, 0.1063], ["C", 0.1667, 0.6667, 0.1197], ["C", 0.3333, 0.0, 0.1197], ["C", 0.1667, 0.1667, 0.1197], ["C", 0.3333, 0.5, 0.1197], ["C", 0.5, 0.8333, 0.1197], ["C", 0.5, 0.3333, 0.1197], ["C", 0.6667, 0.6667, 0.1197], ["C", 0.8333, 0.0, 0.1197], ["C", 0.6667, 0.1667, 0.1197], ["C", 0.8333, 0.5, 0.1197], ["C", 0.0, 0.8333, 0.1197], ["C", 0.0, 0.3333, 0.1197], ["Si", 0.1667, 0.6667, 0.1595], ["Si", 0.3333, 0.0, 0.1595], ["Si", 0.1667, 0.1667, 0.1595], ["Si", 0.3333, 0.5, 0.1595], ["Si", 0.5, 0.8333, 0.1595], ["Si", 0.5, 0.3333, 0.1595], ["Si", 0.6667, 0.6667, 0.1595], ["Si", 0.8333, 0.0, 0.1595], ["Si", 0.6667, 0.1667, 0.1595], ["Si", 0.8333, 0.5, 0.1595], ["Si", 0.0, 0.8333, 0.1595], ["Si", 0.0, 0.3333, 0.1595], ["C", 1.0, 0.5, 0.1727], ["C", 0.1667, 0.8333, 0.1727], ["C", 0.0, 0.0, 0.1727], ["C", 0.1667, 0.3333, 0.1727], ["C", 0.3333, 0.6667, 0.1727], ["C", 0.3333, 0.1667, 0.1727], ["C", 0.5, 0.5, 0.1727], ["C", 0.6667, 0.8333, 0.1727], ["C", 0.5, 1.0, 0.1727], ["C", 0.6667, 0.3333, 0.1727], ["C", 0.8333, 0.6667, 0.1727], ["C", 0.8333, 0.1667, 0.1727], ["Si", 1.0, 0.5, 0.2127], ["Si", 0.1667, 0.8333, 0.2127], ["Si", 0.0, 0.0, 0.2127], ["Si", 0.1667, 0.3333, 0.2127], ["Si", 0.3333, 0.6667, 0.2127], ["Si", 0.3333, 0.1667, 0.2127], ["Si", 0.5, 0.5, 0.2127], ["Si", 0.6667, 0.8333, 0.2127], ["Si", 0.5, 1.0, 0.2127], ["Si", 0.6667, 0.3333, 0.2127], ["Si", 0.8333, 0.6667, 0.2127], ["Si", 0.8333, 0.1667, 0.2127], ["C", 0.1667, 0.6667, 0.226], ["C", 0.3333, 0.0, 0.226], ["C", 0.1667, 0.1667, 0.226], ["C", 0.3333, 0.5, 0.226], ["C", 0.5, 0.8333, 0.226], ["C", 0.5, 0.3333, 0.226], ["C", 0.6667, 0.6667, 0.226], ["C", 0.8333, 0.0, 0.226], ["C", 0.6667, 0.1667, 0.226], ["C", 0.8333, 0.5, 0.226], ["C", 0.0, 0.8333, 0.226], ["C", 0.0, 0.3333, 0.226], ["H", 0.1667, 0.6667, 0.2486], ["H", 0.3333, 0.0, 0.2486], ["H", 0.1667, 0.1667, 0.2486], ["H", 0.3333, 0.5, 0.2486], ["H", 0.5, 0.8333, 0.2486], ["H", 0.5, 0.3333, 0.2486], ["H", 0.6667, 0.6667, 0.2486], ["H", 0.8333, 0.0, 0.2486], ["H", 0.6667, 0.1667, 0.2486], ["H", 0.8333, 0.5, 0.2486], ["H", 0.0, 0.8333, 0.2486], ["H", 0.0, 0.3333, 0.2486], ["Ga", 0.6662, 0.132, 0.7723], ["Ga", 0.2159, 0.0914, 0.7292], ["O", 0.2984, 0.8637, 0.8608], ["O", 0.5144, 0.2666, 0.8082], ["O", 0.4894, 0.4856, 0.6134], ["O", 0.9922, 0.0053, 0.9651], ["O", 0.5167, 0.5207, 0.9643], ["O", 0.338, 0.6569, 0.6139], ["O", 0.1646, 0.3333, 0.965], ["O", 0.6297, 0.129, 0.8559], ["O", 0.6612, 0.3294, 0.9652], ["Ga", 0.8346, 0.6103, 0.8302], ["O", 0.9488, 0.7291, 0.86], ["Ga", 0.6586, 0.2609, 0.8278], ["O", 0.8255, 0.3224, 0.6563], ["O", 0.5352, 0.8546, 0.8895], ["Ga", 0.5226, 0.3136, 0.7709], ["O", 0.8298, 0.1741, 0.6134], ["O", 0.6329, 0.9999, 0.6606], ["O", 0.0881, 0.8869, 0.9038], ["O", 0.7697, 0.4341, 0.8465], ["O", 0.9619, 0.689, 0.8009], ["Ga", 0.9712, 0.2863, 0.8106], ["O", 0.0197, 0.181, 0.6587], ["O", 0.9057, 0.5808, 0.9157], ["Ga", 0.7189, 0.8921, 0.8934], ["O", 0.1547, 0.4757, 0.9086], ["Ba", 0.3331, 0.8513, 0.9216], ["Ga", 0.5014, 0.3377, 0.6385], ["O", 0.2616, 0.744, 0.796], ["Ga", 0.1243, 0.5064, 0.7336], ["Ga", 0.1655, 0.1604, 0.6362], ["Ga", 0.5522, 0.5858, 0.7903], ["O", 0.9855, 0.4825, 0.6144], ["O", 0.7876, 0.2464, 0.8012], ["Ga", 0.2985, 0.8623, 0.726], ["O", 0.2481, 0.2538, 0.7081], ["O", 0.3346, 0.0285, 0.7048], ["Ba", 0.7898, 0.8816, 0.6629], ["Ga", 0.9633, 0.1555, 0.7451], ["O", 0.1465, 0.9886, 0.6572], ["O", 0.6846, 0.8392, 0.9649], ["O", 0.0117, 0.3101, 0.7178], ["O", 0.0085, 0.4987, 0.9658], ["O", 0.8761, 0.9846, 0.808], ["O", 0.5832, 0.7692, 0.7775], ["Ba", 0.2643, 0.0016, 0.8006], ["O", 0.3386, 0.1732, 0.9666], ["O", 0.0107, 0.9921, 0.6141], ["O", 0.1541, 0.3282, 0.6133], ["O", 0.849, 0.0537, 0.9128], ["Ga", 0.2622, 0.3696, 0.7703], ["O", 0.1536, 0.4699, 0.6636], ["Ba", 0.8624, 0.3269, 0.889], ["O", 0.1823, 0.8347, 0.6113], ["Ga", 0.1645, 0.6518, 0.6703], ["Ga", 0.1293, 0.2968, 0.6883], ["O", 0.6591, 0.3275, 0.6133], ["O", 0.6048, 0.5074, 0.7618], ["Ga", 0.4867, 0.8308, 0.6397], ["Ga", 0.6255, 0.8576, 0.74], ["O", 0.4733, 0.6694, 0.6612], ["O", 0.3645, 0.4746, 0.8018], ["O", 0.7606, 0.0633, 0.7486], ["Ga", 0.0404, 0.8204, 0.6335], ["O", 0.1392, 0.8059, 0.9649], ["Ga", 0.8416, 0.0237, 0.9501], ["O", 0.8101, 0.903, 0.8604], ["O", 0.4984, 0.1699, 0.6559], ["O", 0.0125, 0.236, 0.8457], ["O", 0.3287, 0.3405, 0.6552], ["O", 0.6836, 0.6536, 0.8207], ["O", 0.8282, 0.1675, 0.9669], ["O", 0.6143, 0.2399, 0.7505], ["O", 0.0163, 0.0248, 0.7361], ["O", 0.6469, 0.8319, 0.6151], ["Ga", 0.4514, 0.8184, 0.7928], ["O", 0.8578, 0.6737, 0.6155], ["Ga", 0.1715, 0.4867, 0.9457], ["Ga", 0.6584, 0.1524, 0.6356], ["O", 0.0619, 0.479, 0.82], ["Ga", 0.4998, 0.9374, 0.8571], ["Ba", 0.2739, 0.5407, 0.8502], ["O", 0.3164, 0.6537, 0.964], ["Ga", 0.5014, 0.1782, 0.9487], ["O", 0.2897, 0.5041, 0.7432], ["Ba", 0.4943, 0.5115, 0.703], ["Ga", 0.8279, 0.4969, 0.6425], ["Ga", 0.0719, 0.6033, 0.7924], ["Ba", 0.9011, 0.7385, 0.7481], ["O", 0.5163, 0.0107, 0.7946], ["O", 0.0067, 0.5328, 0.7571], ["O", 0.7386, 0.7369, 0.9121], ["Ga", 0.3265, 0.006, 0.6654], ["O", 0.829, 0.666, 0.9669], ["Ga", 0.142, 0.89, 0.8659], ["O", 0.661, 0.4722, 0.661], ["O", 0.1901, 0.9147, 0.7487], ["O", 0.9977, 0.6623, 0.6599], ["Ga", 0.9016, 0.7295, 0.8973], ["Ba", 0.6632, 0.1886, 0.7014], ["Ga", 0.3542, 0.5152, 0.6375], ["O", 0.4722, 0.8882, 0.7379], ["O", 0.3226, 0.8298, 0.6604], ["Ga", 0.98, 0.0511, 0.8414], ["O", 0.5087, 0.9967, 0.6129], ["O", 0.0606, 0.2631, 0.7778], ["Ga", 0.7127, 0.8421, 0.8247], ["O", 0.4964, 0.0113, 0.9652], ["O", 0.6991, 0.778, 0.7176], ["O", 0.3292, 0.1808, 0.6133], ["O", 0.4265, 0.1278, 0.9146], ["O", 0.5235, 0.8113, 0.831], ["Ba", 0.1971, 0.1585, 0.9211], ["Ga", 0.9776, 0.6427, 0.9501], ["Ga", 0.988, 0.3261, 0.6368], ["O", 0.1827, 0.6719, 0.71], ["O", 0.3204, 0.23, 0.7622], ["O", 0.1451, 0.0443, 0.8485], ["Ga", 0.6737, 0.6704, 0.9482]]}, "structure_after_r2scan": {"lattice_angstrom": [[9.228, 5.328, 0.0], [-9.228, 5.328, 0.0], [0.0, 0.0, 47.356]], "sites_fractional": [["Si", 0.9978, 0.4975, 0.5793], ["Si", 0.1703, 0.8333, 0.5774], ["Si", 0.9997, 0.9977, 0.5787], ["Si", 0.1638, 0.332, 0.5778], ["Si", 0.3324, 0.6644, 0.5787], ["Si", 0.3322, 0.1675, 0.5785], ["Si", 0.4991, 0.4981, 0.5787], ["Si", 0.662, 0.8325, 0.5805], ["Si", 0.4994, 0.9982, 0.578], ["Si", 0.6652, 0.3321, 0.5779], ["Si", 0.8369, 0.668, 0.5798], ["Si", 0.8323, 0.1659, 0.5784], ["C", 0.1654, 0.6632, 0.5656], ["C", 0.3349, 0.0022, 0.5651], ["C", 0.1648, 0.1656, 0.5653], ["C", 0.3325, 0.4982, 0.5655], ["C", 0.4975, 0.8311, 0.5652], ["C", 0.4997, 0.3328, 0.5652], ["C", 0.6678, 0.667, 0.5671], ["C", 0.8319, 0.998, 0.5664], ["C", 0.6662, 0.166, 0.5651], ["C", 0.8327, 0.5001, 0.566], ["C", 0.0006, 0.8325, 0.5653], ["C", 0.9985, 0.3325, 0.5651], ["Si", 0.1663, 0.6655, 0.5257], ["Si", 0.3339, 0.0007, 0.5255], ["Si", 0.1661, 0.1662, 0.5255], ["Si", 0.3332, 0.4998, 0.5256], ["Si", 0.4995, 0.8327, 0.5256], ["Si", 0.4999, 0.3332, 0.5255], ["Si", 0.6672, 0.6669, 0.5264], ["Si", 0.8329, 0.9993, 0.5261], ["Si", 0.6665, 0.1664, 0.5254], ["Si", 0.8333, 0.5004, 0.5258], ["Si", 0.9996, 0.833, 0.5256], ["Si", 0.9997, 0.3333, 0.5255], ["C", 0.1667, 0.5, 0.5123], ["C", 0.3333, 0.8333, 0.5123], ["C", 0.1667, 1.0, 0.5123], ["C", 0.3333, 0.3333, 0.5123], ["C", 0.5, 0.6667, 0.5123], ["C", 0.5, 0.1667, 0.5123], ["C", 0.6667, 0.5, 0.5123], ["C", 0.8333, 0.8333, 0.5123], ["C", 0.6667, 1.0, 0.5123], ["C", 0.8333, 0.3333, 0.5123], ["C", 0.0, 0.6667, 0.5123], ["C", 0.0, 0.1667, 0.5123], ["Si", 0.1667, 0.5, 0.4724], ["Si", 0.3333, 0.8333, 0.4724], ["Si", 0.1667, 1.0, 0.4724], ["Si", 0.3333, 0.3333, 0.4724], ["Si", 0.5, 0.6667, 0.4724], ["Si", 0.5, 0.1667, 0.4724], ["Si", 0.6667, 0.5, 0.4724], ["Si", 0.8333, 0.8333, 0.4724], ["Si", 0.6667, 1.0, 0.4724], ["Si", 0.8333, 0.3333, 0.4724], ["Si", 0.0, 0.6667, 0.4724], ["Si", 0.0, 0.1667, 0.4724], ["C", 0.1667, 0.6667, 0.459], ["C", 0.3333, 0.0, 0.459], ["C", 0.1667, 0.1667, 0.459], ["C", 0.3333, 0.5, 0.459], ["C", 0.5, 0.8333, 0.459], ["C", 0.5, 0.3333, 0.459], ["C", 0.6667, 0.6667, 0.459], ["C", 0.8333, 0.0, 0.459], ["C", 0.6667, 0.1667, 0.459], ["C", 0.8333, 0.5, 0.459], ["C", 0.0, 0.8333, 0.459], ["C", 0.0, 0.3333, 0.459], ["Si", 0.1667, 0.6667, 0.4192], ["Si", 0.3333, 0.0, 0.4192], ["Si", 0.1667, 0.1667, 0.4192], ["Si", 0.3333, 0.5, 0.4192], ["Si", 0.5, 0.8333, 0.4192], ["Si", 0.5, 0.3333, 0.4192], ["Si", 0.6667, 0.6667, 0.4192], ["Si", 0.8333, 0.0, 0.4192], ["Si", 0.6667, 0.1667, 0.4192], ["Si", 0.8333, 0.5, 0.4192], ["Si", 0.0, 0.8333, 0.4192], ["Si", 0.0, 0.3333, 0.4192], ["C", 1.0, 0.5, 0.406], ["C", 0.1667, 0.8333, 0.406], ["C", 0.0, 0.0, 0.406], ["C", 0.1667, 0.3333, 0.406], ["C", 0.3333, 0.6667, 0.406], ["C", 0.3333, 0.1667, 0.406], ["C", 0.5, 0.5, 0.406], ["C", 0.6667, 0.8333, 0.406], ["C", 0.5, 1.0, 0.406], ["C", 0.6667, 0.3333, 0.406], ["C", 0.8333, 0.6667, 0.406], ["C", 0.8333, 0.1667, 0.406], ["Si", 1.0, 0.5, 0.366], ["Si", 0.1667, 0.8333, 0.366], ["Si", 0.0, 0.0, 0.366], ["Si", 0.1667, 0.3333, 0.366], ["Si", 0.3333, 0.6667, 0.366], ["Si", 0.3333, 0.1667, 0.366], ["Si", 0.5, 0.5, 0.366], ["Si", 0.6667, 0.8333, 0.366], ["Si", 0.5, 1.0, 0.366], ["Si", 0.6667, 0.3333, 0.366], ["Si", 0.8333, 0.6667, 0.366], ["Si", 0.8333, 0.1667, 0.366], ["C", 0.1667, 0.6667, 0.3527], ["C", 0.3333, 0.0, 0.3527], ["C", 0.1667, 0.1667, 0.3527], ["C", 0.3333, 0.5, 0.3527], ["C", 0.5, 0.8333, 0.3527], ["C", 0.5, 0.3333, 0.3527], ["C", 0.6667, 0.6667, 0.3527], ["C", 0.8333, 0.0, 0.3527], ["C", 0.6667, 0.1667, 0.3527], ["C", 0.8333, 0.5, 0.3527], ["C", 0.0, 0.8333, 0.3527], ["C", 0.0, 0.3333, 0.3527], ["H", 0.1667, 0.6667, 0.3301], ["H", 0.3333, 0.0, 0.3301], ["H", 0.1667, 0.1667, 0.3301], ["H", 0.3333, 0.5, 0.3301], ["H", 0.5, 0.8333, 0.3301], ["H", 0.5, 0.3333, 0.3301], ["H", 0.6667, 0.6667, 0.3301], ["H", 0.8333, 0.0, 0.3301], ["H", 0.6667, 0.1667, 0.3301], ["H", 0.8333, 0.5, 0.3301], ["H", 0.0, 0.8333, 0.3301], ["H", 0.0, 0.3333, 0.3301], ["Si", 0.002, 0.4978, 0.0013], ["Si", 0.1633, 0.8297, 0.9995], ["Si", 0.0007, 0.0014, 0.9999], ["Si", 0.1665, 0.3318, 0.9996], ["Si", 0.3311, 0.6644, 0.9987], ["Si", 0.3333, 0.1676, 0.0006], ["Si", 0.5008, 0.5012, 0.9989], ["Si", 0.6682, 0.8355, 0.0007], ["Si", 0.4995, 0.0018, 0.9994], ["Si", 0.6658, 0.3332, 0.9995], ["Si", 0.8329, 0.6676, 0.0022], ["Si", 0.8311, 0.1689, 0.0009], ["C", 0.1672, 0.6661, 0.0135], ["C", 0.3306, 0.9976, 0.0128], ["C", 0.1663, 0.1666, 0.0131], ["C", 0.3337, 0.4997, 0.0124], ["C", 0.4991, 0.8328, 0.0117], ["C", 0.5006, 0.3358, 0.0132], ["C", 0.6661, 0.6677, 0.0134], ["C", 0.8333, 0.0012, 0.0135], ["C", 0.665, 0.1674, 0.0137], ["C", 0.8345, 0.5, 0.0129], ["C", 0.9999, 0.8345, 0.0134], ["C", 0.0006, 0.3326, 0.0136], ["Si", 0.1672, 0.6667, 0.0532], ["Si", 0.3326, 0.9992, 0.0528], ["Si", 0.1666, 0.1668, 0.0531], ["Si", 0.3334, 0.4997, 0.0527], ["Si", 0.4996, 0.8331, 0.0526], ["Si", 0.5, 0.3339, 0.0529], ["Si", 0.6662, 0.6667, 0.0534], ["Si", 0.8332, 0.0001, 0.0533], ["Si", 0.6659, 0.1667, 0.0532], ["Si", 0.8334, 0.4994, 0.0532], ["Si", 0.0005, 0.834, 0.0533], ["Si", 0.0003, 0.3333, 0.0533], ["C", 0.1667, 0.5, 0.0663], ["C", 0.3333, 0.8333, 0.0663], ["C", 0.1667, 1.0, 0.0663], ["C", 0.3333, 0.3333, 0.0663], ["C", 0.5, 0.6667, 0.0663], ["C", 0.5, 0.1667, 0.0663], ["C", 0.6667, 0.5, 0.0663], ["C", 0.8333, 0.8333, 0.0663], ["C", 0.6667, 1.0, 0.0663], ["C", 0.8333, 0.3333, 0.0663], ["C", 0.0, 0.6667, 0.0663], ["C", 0.0, 0.1667, 0.0663], ["Si", 0.1667, 0.5, 0.1063], ["Si", 0.3333, 0.8333, 0.1063], ["Si", 0.1667, 1.0, 0.1063], ["Si", 0.3333, 0.3333, 0.1063], ["Si", 0.5, 0.6667, 0.1063], ["Si", 0.5, 0.1667, 0.1063], ["Si", 0.6667, 0.5, 0.1063], ["Si", 0.8333, 0.8333, 0.1063], ["Si", 0.6667, 1.0, 0.1063], ["Si", 0.8333, 0.3333, 0.1063], ["Si", 0.0, 0.6667, 0.1063], ["Si", 0.0, 0.1667, 0.1063], ["C", 0.1667, 0.6667, 0.1197], ["C", 0.3333, 0.0, 0.1197], ["C", 0.1667, 0.1667, 0.1197], ["C", 0.3333, 0.5, 0.1197], ["C", 0.5, 0.8333, 0.1197], ["C", 0.5, 0.3333, 0.1197], ["C", 0.6667, 0.6667, 0.1197], ["C", 0.8333, 0.0, 0.1197], ["C", 0.6667, 0.1667, 0.1197], ["C", 0.8333, 0.5, 0.1197], ["C", 0.0, 0.8333, 0.1197], ["C", 0.0, 0.3333, 0.1197], ["Si", 0.1667, 0.6667, 0.1595], ["Si", 0.3333, 0.0, 0.1595], ["Si", 0.1667, 0.1667, 0.1595], ["Si", 0.3333, 0.5, 0.1595], ["Si", 0.5, 0.8333, 0.1595], ["Si", 0.5, 0.3333, 0.1595], ["Si", 0.6667, 0.6667, 0.1595], ["Si", 0.8333, 0.0, 0.1595], ["Si", 0.6667, 0.1667, 0.1595], ["Si", 0.8333, 0.5, 0.1595], ["Si", 0.0, 0.8333, 0.1595], ["Si", 0.0, 0.3333, 0.1595], ["C", 1.0, 0.5, 0.1727], ["C", 0.1667, 0.8333, 0.1727], ["C", 0.0, 0.0, 0.1727], ["C", 0.1667, 0.3333, 0.1727], ["C", 0.3333, 0.6667, 0.1727], ["C", 0.3333, 0.1667, 0.1727], ["C", 0.5, 0.5, 0.1727], ["C", 0.6667, 0.8333, 0.1727], ["C", 0.5, 1.0, 0.1727], ["C", 0.6667, 0.3333, 0.1727], ["C", 0.8333, 0.6667, 0.1727], ["C", 0.8333, 0.1667, 0.1727], ["Si", 1.0, 0.5, 0.2127], ["Si", 0.1667, 0.8333, 0.2127], ["Si", 0.0, 0.0, 0.2127], ["Si", 0.1667, 0.3333, 0.2127], ["Si", 0.3333, 0.6667, 0.2127], ["Si", 0.3333, 0.1667, 0.2127], ["Si", 0.5, 0.5, 0.2127], ["Si", 0.6667, 0.8333, 0.2127], ["Si", 0.5, 1.0, 0.2127], ["Si", 0.6667, 0.3333, 0.2127], ["Si", 0.8333, 0.6667, 0.2127], ["Si", 0.8333, 0.1667, 0.2127], ["C", 0.1667, 0.6667, 0.226], ["C", 0.3333, 0.0, 0.226], ["C", 0.1667, 0.1667, 0.226], ["C", 0.3333, 0.5, 0.226], ["C", 0.5, 0.8333, 0.226], ["C", 0.5, 0.3333, 0.226], ["C", 0.6667, 0.6667, 0.226], ["C", 0.8333, 0.0, 0.226], ["C", 0.6667, 0.1667, 0.226], ["C", 0.8333, 0.5, 0.226], ["C", 0.0, 0.8333, 0.226], ["C", 0.0, 0.3333, 0.226], ["H", 0.1667, 0.6667, 0.2486], ["H", 0.3333, 0.0, 0.2486], ["H", 0.1667, 0.1667, 0.2486], ["H", 0.3333, 0.5, 0.2486], ["H", 0.5, 0.8333, 0.2486], ["H", 0.5, 0.3333, 0.2486], ["H", 0.6667, 0.6667, 0.2486], ["H", 0.8333, 0.0, 0.2486], ["H", 0.6667, 0.1667, 0.2486], ["H", 0.8333, 0.5, 0.2486], ["H", 0.0, 0.8333, 0.2486], ["H", 0.0, 0.3333, 0.2486], ["Ga", 0.6805, 0.1415, 0.7717], ["Ga", 0.2277, 0.0979, 0.7289], ["O", 0.3071, 0.8651, 0.861], ["O", 0.5273, 0.2744, 0.8076], ["O", 0.4885, 0.4858, 0.6134], ["O", 0.995, 0.0054, 0.9651], ["O", 0.5172, 0.5211, 0.964], ["O", 0.3391, 0.6591, 0.6136], ["O", 0.1645, 0.3328, 0.9648], ["O", 0.6371, 0.1348, 0.8557], ["O", 0.6626, 0.3313, 0.9651], ["Ga", 0.845, 0.6165, 0.8298], ["O", 0.9577, 0.7321, 0.8599], ["Ga", 0.6694, 0.2672, 0.8275], ["O", 0.8268, 0.3238, 0.6561], ["O", 0.5444, 0.8596, 0.8898], ["Ga", 0.5365, 0.3228, 0.7703], ["O", 0.8308, 0.1754, 0.6132], ["O", 0.6353, 0.0019, 0.6597], ["O", 0.0948, 0.8895, 0.9036], ["O", 0.7797, 0.4401, 0.8461], ["O", 0.9713, 0.6947, 0.8004], ["Ga", 0.9829, 0.2909, 0.8103], ["O", 0.0222, 0.183, 0.6587], ["O", 0.9124, 0.5832, 0.9154], ["Ga", 0.7272, 0.8936, 0.8939], ["O", 0.1577, 0.4821, 0.9088], ["Ba", 0.3373, 0.8515, 0.9224], ["Ga", 0.5025, 0.3397, 0.6381], ["O", 0.273, 0.75, 0.7974], ["Ga", 0.1351, 0.5111, 0.733], ["Ga", 0.1649, 0.1607, 0.6354], ["Ga", 0.563, 0.5947, 0.7898], ["O", 0.985, 0.4826, 0.6141], ["O", 0.7979, 0.2491, 0.8014], ["Ga", 0.3079, 0.8673, 0.7251], ["O", 0.2603, 0.2612, 0.7082], ["O", 0.3385, 0.0319, 0.704], ["Ba", 0.7937, 0.887, 0.6606], ["Ga", 0.9764, 0.1631, 0.7445], ["O", 0.1476, 0.9889, 0.6568], ["O", 0.687, 0.8392, 0.9646], ["O", 0.0258, 0.3165, 0.7172], ["O", 0.0092, 0.499, 0.9656], ["O", 0.8866, 0.9922, 0.8084], ["O", 0.5896, 0.7757, 0.7765], ["Ba", 0.2766, 0.0116, 0.8001], ["O", 0.3407, 0.1723, 0.9664], ["O", 0.0109, 0.9942, 0.6137], ["O", 0.1543, 0.329, 0.613], ["O", 0.8577, 0.0547, 0.9132], ["Ga", 0.2745, 0.3769, 0.77], ["O", 0.159, 0.4738, 0.6628], ["Ba", 0.8722, 0.3313, 0.889], ["O", 0.1835, 0.8363, 0.6111], ["Ga", 0.1696, 0.6546, 0.6698], ["Ga", 0.1429, 0.3019, 0.687], ["O", 0.6599, 0.3285, 0.6131], ["O", 0.6165, 0.5167, 0.7615], ["Ga", 0.4882, 0.8327, 0.6388], ["Ga", 0.6367, 0.8657, 0.7394], ["O", 0.475, 0.6719, 0.6607], ["O", 0.3759, 0.483, 0.8015], ["O", 0.7739, 0.0708, 0.7482], ["Ga", 0.0424, 0.8191, 0.6335], ["O", 0.1407, 0.807, 0.9648], ["Ga", 0.8446, 0.024, 0.9506], ["O", 0.8209, 0.9091, 0.8609], ["O", 0.5004, 0.1731, 0.6556], ["O", 0.025, 0.2422, 0.8455], ["O", 0.327, 0.3418, 0.6552], ["O", 0.6954, 0.6623, 0.8201], ["O", 0.8286, 0.1669, 0.9666], ["O", 0.6313, 0.2522, 0.75], ["O", 0.0291, 0.0312, 0.736], ["O", 0.6477, 0.8338, 0.6145], ["Ga", 0.4627, 0.8257, 0.7935], ["O", 0.8606, 0.6745, 0.6153], ["Ga", 0.1726, 0.4878, 0.9461], ["Ga", 0.6597, 0.155, 0.6348], ["O", 0.0709, 0.4836, 0.8192], ["Ga", 0.509, 0.944, 0.8581], ["Ba", 0.2835, 0.5577, 0.8498], ["O", 0.318, 0.6548, 0.9639], ["Ga", 0.5043, 0.1785, 0.9487], ["O", 0.3015, 0.5119, 0.7431], ["Ba", 0.5062, 0.5216, 0.7019], ["Ga", 0.8301, 0.4977, 0.6419], ["Ga", 0.0832, 0.6107, 0.7921], ["Ba", 0.9125, 0.7443, 0.7475], ["O", 0.5247, 0.0164, 0.7922], ["O", 0.0211, 0.542, 0.7567], ["O", 0.742, 0.7352, 0.9118], ["Ga", 0.3286, 0.0086, 0.6646], ["O", 0.8304, 0.6656, 0.9666], ["Ga", 0.1509, 0.8926, 0.8659], ["O", 0.6637, 0.4763, 0.6603], ["O", 0.2026, 0.9198, 0.7487], ["O", 0.0014, 0.6621, 0.6597], ["Ga", 0.9085, 0.732, 0.8972], ["Ba", 0.6641, 0.1806, 0.7007], ["Ga", 0.3533, 0.5168, 0.6371], ["O", 0.4886, 0.9012, 0.7337], ["O", 0.3255, 0.833, 0.6598], ["Ga", 0.9915, 0.0572, 0.8419], ["O", 0.5095, 0.9985, 0.6126], ["O", 0.0727, 0.2694, 0.7774], ["Ga", 0.7247, 0.8496, 0.8253], ["O", 0.4982, 0.0113, 0.965], ["O", 0.7119, 0.787, 0.717], ["O", 0.33, 0.183, 0.6132], ["O", 0.4317, 0.1286, 0.9143], ["O", 0.5369, 0.8222, 0.8312], ["Ba", 0.1981, 0.1562, 0.9223], ["Ga", 0.9796, 0.6437, 0.9502], ["Ga", 0.9892, 0.3272, 0.6365], ["O", 0.1915, 0.6765, 0.7094], ["O", 0.3344, 0.2384, 0.7617], ["O", 0.1542, 0.0447, 0.8477], ["Ga", 0.6758, 0.6701, 0.9482]]}, "definitions": "The barrier for holes is the channel's valence edge less the insulator's, and that for electrons is the insulator's conduction edge less the channel's. By our own rule, the glass's valence edge passes over one filled level for every 20 anions, which in oxides usually puts it 0.2 to 0.7 eV under the highest, and with nitrogen can put it further. Its conduction edge passes over up to as many empty levels that are spread over fewer than ten atoms.", "run_times": ["r²SCAN and HSE06 on the channel's crystal (8 atoms): 8 s on 16 vCPUs (Intel Xeon).", "melt, quench and vibrations of the glass with PET-MAD, 6 runs (120 atoms): 3,152 to 3,788 s each on 4 vCPUs (AMD EPYC).", "r²SCAN relaxation of the glass in the DFT code, 6 runs (120 atoms): 149 to 359 s each on 16 vCPUs (AMD EPYC, Intel Xeon).", "levels of the glass in the DFT code, once with HSE06 and twice with dielectric-dependent PBE0, 6 runs (120 atoms): 638 to 906 s each on 16 vCPUs (AMD EPYC, Intel Xeon).", "melt and quench of the insulator on the channel with PET-MAD, 10 runs (288 atoms): 1,156 to 4,419 s each on 16 vCPUs (AMD EPYC).", "r²SCAN relaxation of the stack in the DFT code, 10 runs (384 atoms): 206 to 822 s each on 16 vCPUs (Intel Xeon)."]}